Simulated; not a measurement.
{"formula": "LaBO3", "space_group": "P2_1/m", "property": "point defect", "of": {"defect": "Tm on La's site"}, "method": {"name": "HSE06 supercell at one k-point, with the atoms held where r²SCAN left them after a search in PBEsol, and corrected for its size, with the 4f electrons of Tm held in the core, as many as Tm³⁺ has", "program": "VASP 6.6.1, with our DFT code for the band gap and the permittivities, and pydefect 0.10.1 for the correction", "known_error": "This sort of defect wasn't checked systematically, but donors' levels deeper than 0.1 eV were 0.3 eV from measured ones on average, and anion vacancies' 0.5 eV; any level at which the 4f shell of Tm gains or loses an electron is missing, and so is any charge that needs one; it binds localised holes less deeply than our study in r²SCAN, by up to 2 eV in the widest gaps."}, "notes": ["Charges from +2 to −2 were calculated, in a supercell of 60 atoms whose images lie 10.0 Å apart. There, at one mean-value k-point, away from Γ, VASP relaxed 19 defect structures with PBEsol, and then, with r²SCAN, the best at each charge that the defect held. A relaxation stops, often at its first step in the second functional, once it is predicted to gain under 4 meV more in the first or 8 meV in the second, and that gain is counted. One that runs out of steps may have up to 50 meV left. The size correction (after Kumagai and Oba) uses a static permittivity of 11.9 to 17.5 by axis.", "An electron that might trap itself beside it wasn't sought.", "The remaining notes are on the crystal's structure and ground state.", "A real form can lie above another if it is made at high pressure or temperature. DFT can also misrank two forms, as r²SCAN puts rutile above anatase, and hcp Co above bcc.", "The gap in r²SCAN is typically 20 to 30% too narrow, by our tests."], "caution": "Some of these results are doubtful; see the notes after them.", "values": {"stable_charges": null, "transition_levels": null}, "structure": {"cell": {"a": 4.188, "b": 5.09, "c": 6.339, "beta": 107.87}, "sites": [["La", "2e", 0.12, 0.25, 0.2756], ["B", "2e", 0.4974, 0.25, 0.753], ["O", "2e", 0.8264, 0.25, 0.8836], ["O", "4f", 0.3421, 0.0173, 0.6721]], "relaxed_in": "r²SCAN", "starting_structure": "a measured one from the Crystallography Open Database"}, "ground_state": {"method": "r²SCAN", "program": "our DFT code", "energy_above_hull_meV_per_atom": 16, "magnetic_order": "none"}, "notes_on_the_results": {"notes": ["VASP then ran HSE06 on four of the defect's structures and on the perfect cell, with the atoms held. Those are the states that were stable in r²SCAN or might become so, and the hybrid hasn't tested any other charge. The valence-band top is the perfect cell's highest level, moved by r²SCAN's step from its k-point to the true top, and the gap of 6.3 eV is HSE06's by our DFT code.", "Its levels in HSE06 aren't settled, since the study in r²SCAN, with self-interaction taken out, traps a hole on it, and the hybrid binds it less than that study does, and by under 0.6 eV if at all, on a structure from that study.", "Counting from the valence-band top, the study from r²SCAN's energies, in the same gap, has (+1/0) at 0.86 eV; (0/−2) unsettled at 5.58 eV. That study's energy at a charge of +1 isn't plain r²SCAN's, whose self-interaction tends to spread a carrier. The trapped hole's energy is taken from its orbital, as calculated in the same structure without that carrier.", "These further numbers aren't settled. By HSE06's own states, at +1, 0 and −2, (+1/0) lies 0.18 eV above the valence-band top, and (0/−2) lies 0.52 eV below the conduction-band bottom.", "The remaining notes are on the crystal's structure and ground state.", "The crystal lies 16 meV per atom above another structure of this formula, a measured one (COD 2208746) in space group Pnma."]}, "run_times": {"this_property": ["Our DFT code, r²SCAN single point (10 atoms, 72 k-points): 7 s on 4 vCPUs (AMD EPYC).", "Our DFT code, HSE06 single point with band energies (10 atoms, 40 k-points, bands at 3 k-points): 35 s on 16 vCPUs (AMD EPYC).", "Our DFT code, r²SCAN single point with band energies (10 atoms, 144 k-points, bands at 4 k-points): 9 s on 4 vCPUs (AMD EPYC).", "Our DFT code, r²SCAN DFPT Γ-point phonons, permittivity and Born charges with their ground state (10 atoms, 72 k-points, further k-points of its own for the field's response): 13 s on 16 vCPUs (AMD EPYC).", "pydefect, finite-size charge corrections, 41 runs: 1 to 4 s each on 4 vCPUs, summing to 99 s.", "Its runs, timed or not, include those on the perfect crystal, and the semilocal search for the defect's structures."]}}